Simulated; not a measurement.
{"formula": "YPd8Ag2", "space_group": "C2/m", "property": "Bader charges", "method": {"name": "r²SCAN, with Bader's analysis of the density", "program": "our DFT code", "known_error": "In our tests on over 100 crystals, our DFT code's and VASP's mean charges of an element differed by 0.01 e in the median, and by about 0.3 e at most, in perchlorates, where our DFT code's match a calculation with all the electrons."}, "notes": ["Sites are numbered by element in the order of the structure's list, and are given only where an element's atoms differ by 0.05 e or more.", "A Bader charge is not an oxidation state: in a salt it's usually smaller, and in an alloy it also counts how the atoms share the space.", "Our own script averages the atoms' charges, and gives any maximum of the density on a bond between two like atoms of a non-metal or metalloid to those atoms.", "Electrons between the atoms, as in an electride, count as an atom's unless the density has a maximum there."], "structure": {"cell": {"a": 14.397, "b": 4.041, "c": 6.344, "beta": 105.54}, "sites": [["Y", "2a", 0, 0, 0], ["Pd", "4i", 0.0904, 0, 0.4608], ["Pd", "4i", 0.1835, 0, 0.9093], ["Pd", "4i", 0.3623, 0, 0.8149], ["Pd", "4i", 0.4536, 0, 0.2778], ["Ag", "4i", 0.2723, 0, 0.3614]], "relaxed_in": "r²SCAN", "starting_structure": "a calculated one from the Alexandria database"}, "values": {"mean_charges_e": {"Y": 1.73, "Pd": -0.25, "Ag": 0.12}, "charges_of_unlike_sites_e": {"Pd1": -0.19, "Pd2": -0.2, "Pd3": -0.31, "Pd4": -0.29}, "mean_basin_volumes_Å3": {"Y": 12.8, "Pd": 16.7, "Ag": 15.6}}, "ground_state": {"method": "r²SCAN", "program": "our DFT code", "energy_above_hull_meV_per_atom": 11, "magnetic_order": "none"}, "run_times": {"this_property": ["Our DFT code, r²SCAN single point with Bader charges (11 atoms, 540 k-points): 25 s on 16 vCPUs (AMD EPYC)."]}}